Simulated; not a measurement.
{"material": "amorphous SiO₂/largely crystalline HfO₂ with an oxide layer of 75% Sn and 25% Ag", "family": "dipole layers between amorphous silica and largely crystalline hafnia", "design": {"dopant": "Sn", "codopant": "Ag", "share": 25}, "added_cations_1e14_per_cm2": {"Ag": 1.81, "Sn": 5.44}, "method": "Learned potentials made this structure. NEP89 quenched the two films, and PET-MAD relaxed them, and then, with every mass set to 25 u, melted the middle of the stack at 5000 K, held it at 3200 K for 4.5 ps, cooled it to 1400 K in 9 ps and then to 100 K, and relaxed it. r²SCAN at 500 eV (PAW, Γ point, dipole correction) then relaxed it for up to 12 steps, towards 0.12 eV/Å. Atoms tagged 0 stayed where the potentials put them, and those tagged 2 moved as one body. The undoped stacks' and crystalline oxides' values were calculated beforehand in the DFT code, with the same PAW files. A threshold shift is the vacuum step of a blank, which is the same stack with a layer of HfO₂, less this stack's.", "check_against_measurements": "This method missed its check: for six elements, differences between mean shifts were 0.32 V off, where 0.25 was allowed and predicting no change gives 0.44. That supports a large change's direction, and not its size. The other quantities are unchecked. No measured shift was compared for Ag. No measured shift was compared for Sn.", "limits": "There is no silicon channel, gate metal or fixed charge, and the layer was put at the interface by hand. The potentials have no explicit long-range electrostatics. PET-MAD's energies favour large dipoles more than r²SCAN's do, so it probably exaggerates differences between layers. The slab's free faces can set its gap. The melt's height is fixed by an assumed volume for each oxide, which the added thickness mostly repeats.", "note": "This is one small glass. Its step scatters from glass to glass by 0.6 to 1.2 V, depending on the layer, so only the mean of many is a prediction. A state's shares are as the DFT code divides it among the atoms, and another division would give other shares.", "zero_of_the_shifts": "The blank only adds HfO₂ to HfO₂, which should shift nothing, yet its vacuum step lies 0.26 ± 0.05 V from that of the stack with no layer, for an unknown cause. So the zero of these shifts is unsure by about that much, and those from the blank were mostly more negative than the measured ones. This layer's mean shift is negative from the blank and positive from the stack with no layer, so the calculation doesn't show which way it moves a threshold.", "threshold_shift_of_all_cells_V": {"mean": -0.268, "standard_error": 0.071, "cells": 116, "mean_from_the_stack_with_no_layer": 0.018}, "r2SCAN": {"vacuum_step_hafnia_less_silica_eV": -2.165, "slab_gap_eV": 2.805, "highest_filled_state_shares": {"O": 0.48, "Si": 0.0, "Hf": 0.01, "Sn": 0.01, "Ag": 0.5}, "lowest_empty_state_shares": {"O": 0.57, "Si": 0.03, "Hf": 0.07, "Sn": 0.27, "Ag": 0.06}, "threshold_shift_V": 0.573, "largest_force_left_eV_per_angstrom": 0.104, "dopants": {"Ag": {"effective_coordination_number": 4.61, "oxygen_bond_angstrom": 2.556, "share_of_its_oxygens_on_Si": 0.58, "share_of_its_oxygens_on_Hf": 0.5}, "Sn": {"effective_coordination_number": 5.17, "oxygen_bond_angstrom": 2.039, "share_of_its_oxygens_on_Si": 0.54, "share_of_its_oxygens_on_Hf": 0.38}}, "Si_O_Si_bridges": 40, "oxygens_on_one_Si": 16, "O_O_bonds": 0}, "structure_from_the_learned_potentials": {"cell_angstrom": [10.5, 10.5, 29.0], "elements": "O O O Si O O Si O O Si Si Si O O Si Si O Si O Si O Si Si Si O O Si O Si O O O Si Si O O Si O O Si O O Si O O O O O O O O O O Si O Si Si O O Si O O O O O O O O Si O O O O O O O Hf Hf Hf Hf Hf Hf O Hf O Hf O O O O Hf O Hf O O O Hf O O Hf O O O O O O Hf Hf O O O O Hf Hf O O O O O O O O O O Hf O O O O O Hf Hf Hf Hf O Hf O Hf O O O O O Hf Sn O O Ag O Sn Sn O O O Sn O Sn O O O O Sn O Ag O", "tags": "100100001000001110111101111100100010100001000010111100110001100001110101211222212111111212221122221122111111212121212111212221212211222212121221111111111111111111111", "positions_angstrom": [[10.414, 10.026, 13.48], [1.394, 6.51, 7.362], [8.62, 4.161, 5.104], [0.584, 6.632, 11.041], [8.257, 10.079, 8.644], [5.277, 7.773, 5.576], [3.845, 8.242, 6.144], [9.301, 0.424, 6.543], [4.749, 8.601, 9.818], [4.896, 7.31, 8.855], [1.675, 0.043, 8.73], [8.517, 4.153, 8.232], [9.757, 8.275, 7.276], [2.667, 0.768, 7.693], [8.216, 10.132, 10.271], [7.076, 2.442, 10.99], [5.744, 2.406, 11.952], [6.628, 7.547, 6.43], [4.685, 6.04, 9.826], [3.104, 0.088, 11.631], [4.082, 2.287, 9.911], [8.581, 9.768, 16.634], [4.367, 3.67, 6.147], [5.512, 8.963, 11.157], [9.548, 9.604, 10.995], [10.191, 5.254, 11.362], [8.61, 5.028, 11.055], [0.165, 7.671, 12.232], [2.022, 5.938, 5.979], [6.277, 7.185, 7.997], [7.037, 9.177, 10.81], [3.202, 4.806, 6.013], [3.911, 0.792, 6.682], [8.727, 9.536, 7.194], [6.529, 2.675, 9.464], [3.847, 7.892, 7.748], [9.704, 8.964, 12.507], [3.892, 2.138, 5.724], [4.679, 3.568, 7.736], [0.535, 7.675, 8.082], [0.061, 2.708, 6.273], [8.081, 3.575, 11.581], [7.195, 4.681, 5.775], [7.486, 8.92, 6.362], [1.434, 8.998, 8.326], [0.747, 5.16, 5.262], [8.306, 8.52, 13.208], [3.81, 9.864, 5.902], [0.098, 7.125, 9.555], [7.896, 1.074, 10.919], [5.374, 7.709, 12.218], [3.164, 1.619, 12.244], [7.202, 4.192, 7.313], [10.064, 4.243, 5.924], [7.706, 6.245, 11.513], [2.194, 5.954, 14.614], [5.148, 2.332, 8.665], [7.341, 6.294, 5.714], [0.371, 0.977, 8.529], [4.174, 2.694, 11.493], [2.298, 0.074, 10.234], [2.702, 7.331, 5.39], [9.688, 4.899, 7.375], [8.979, 2.593, 8.349], [5.714, 4.137, 5.297], [2.162, 6.42, 11.036], [3.713, 4.152, 11.93], [8.31, 5.028, 9.498], [9.943, 1.676, 7.397], [3.205, 6.747, 13.591], [5.21, 1.019, 7.678], [4.733, 10.285, 11.662], [9.943, 0.895, 23.896], [2.467, 9.479, 12.594], [1.815, 7.257, 15.56], [1.194, 3.288, 21.88], [2.946, 4.705, 22.361], [1.194, 2.043, 23.467], [8.199, 7.287, 23.471], [6.732, 5.818, 18.691], [6.446, 4.706, 22.36], [8.246, 1.007, 19.838], [9.575, 0.468, 16.279], [9.974, 4.167, 18.376], [3.62, 3.86, 17.877], [4.478, 7.911, 19.878], [5.414, 2.103, 19.409], [8.205, 8.537, 21.888], [5.68, 5.448, 13.457], [1.195, 5.816, 22.08], [9.946, 9.951, 22.374], [1.197, 8.537, 21.887], [3.232, 2.56, 16.36], [4.817, 3.041, 15.257], [9.949, 8.584, 23.85], [2.945, 8.586, 23.844], [8.195, 2.04, 23.466], [2.943, 3.338, 23.836], [1.061, 5.164, 13.846], [5.702, 8.482, 16.321], [9.944, 3.336, 23.841], [4.694, 0.567, 22.077], [9.974, 7.585, 19.628], [1.156, 5.42, 18.174], [6.592, 10.193, 20.202], [2.834, 4.796, 20.321], [4.555, 3.855, 19.799], [3.072, 5.854, 17.622], [4.697, 5.82, 22.072], [6.741, 7.131, 15.188], [6.442, 3.337, 23.831], [4.68, 5.938, 18.916], [2.943, 9.954, 22.37], [5.25, 5.066, 15.317], [2.95, 6.143, 23.889], [1.376, 2.463, 15.688], [8.197, 0.564, 22.081], [7.121, 9.838, 15.944], [10.243, 4.838, 20.247], [8.226, 10.063, 18.25], [2.944, 0.897, 23.892], [9.095, 2.453, 18.835], [1.193, 0.565, 22.082], [4.692, 3.293, 21.877], [6.444, 9.954, 22.369], [6.507, 7.373, 20.08], [6.446, 6.143, 23.888], [9.779, 4.686, 16.348], [8.201, 3.288, 21.879], [8.197, 5.816, 22.077], [8.221, 8.49, 19.653], [4.645, 0.341, 19.036], [4.693, 2.043, 23.461], [4.698, 7.29, 23.467], [9.946, 6.141, 23.893], [9.946, 4.703, 22.365], [7.257, 7.586, 17.714], [1.197, 7.288, 23.472], [6.669, 5.013, 16.759], [6.448, 8.585, 23.841], [3.426, 9.789, 20.175], [4.696, 8.542, 21.885], [6.442, 0.897, 23.89], [1.005, 6.422, 19.999], [3.99, 6.085, 11.72], [6.413, 4.524, 20.199], [4.484, 6.737, 16.419], [5.134, 0.95, 14.231], [1.817, 10.213, 15.491], [8.444, 6.425, 16.267], [9.992, 4.181, 14.44], [4.997, 8.966, 18.227], [9.561, 10.156, 20.288], [9.369, 8.302, 16.43], [0.313, 0.919, 14.82], [8.678, 5.615, 18.321], [2.67, 8.791, 14.404], [3.002, 4.906, 15.614], [3.661, 1.007, 17.483], [8.624, 5.681, 14.298], [4.505, 9.3, 14.954], [7.151, 6.906, 13.219], [2.628, 7.367, 19.064], [1.016, 8.948, 17.362], [9.763, 2.365, 13.866]]}, "structure_after_r2SCAN": {"cell_angstrom": [10.5, 10.5, 29.0], "elements": "O O O Si O O Si O O Si Si Si O O Si Si O Si O Si O Si Si Si O O Si O Si O O O Si Si O O Si O O Si O O Si O O O O O O O O O O Si O Si Si O O Si O O O O O O O O Si O O O O O O O Hf Hf Hf Hf Hf Hf O Hf O Hf O O O O Hf O Hf O O O Hf O O Hf O O O O O O Hf Hf O O O O Hf Hf O O O O O O O O O O Hf O O O O O Hf Hf Hf Hf O Hf O Hf O O O O O Hf Sn O O Ag O Sn Sn O O O Sn O Sn O O O O Sn O Ag O", "tags": "100100001000001110111101111100100010100001000010111100110001100001110101211222212111111212221122221122111111212121212111212221212211222212121221111111111111111111111", "positions_angstrom": [[10.343, 10.097, 13.406], [1.394, 6.51, 7.362], [8.62, 4.161, 5.104], [0.561, 6.649, 11.049], [8.257, 10.079, 8.644], [5.277, 7.773, 5.576], [3.845, 8.242, 6.144], [9.301, 0.424, 6.543], [4.756, 8.634, 9.776], [4.896, 7.31, 8.855], [1.675, 0.043, 8.73], [8.517, 4.153, 8.232], [9.757, 8.275, 7.276], [2.667, 0.768, 7.693], [8.196, 10.183, 10.261], [7.052, 2.477, 11.0], [5.708, 2.401, 11.952], [6.628, 7.547, 6.43], [4.682, 6.066, 9.854], [3.027, 0.113, 11.648], [4.07, 2.256, 9.899], [8.357, 9.783, 16.566], [4.367, 3.67, 6.147], [5.453, 9.036, 11.131], [9.508, 9.59, 10.964], [10.13, 5.297, 11.38], [8.557, 5.085, 11.044], [0.148, 7.699, 12.248], [2.022, 5.938, 5.979], [6.277, 7.185, 7.997], [6.981, 9.3, 10.843], [3.202, 4.806, 6.013], [3.911, 0.792, 6.682], [8.727, 9.536, 7.194], [6.516, 2.7, 9.474], [3.847, 7.892, 7.748], [9.657, 8.982, 12.477], [3.892, 2.138, 5.724], [4.679, 3.568, 7.736], [0.535, 7.675, 8.082], [0.061, 2.708, 6.273], [8.0, 3.655, 11.619], [7.195, 4.681, 5.775], [7.486, 8.92, 6.362], [1.434, 8.998, 8.326], [0.747, 5.16, 5.262], [8.271, 8.541, 13.205], [3.81, 9.864, 5.902], [0.097, 7.13, 9.56], [7.941, 1.148, 10.908], [5.301, 7.804, 12.202], [3.107, 1.642, 12.25], [7.202, 4.192, 7.313], [10.064, 4.243, 5.924], [7.663, 6.327, 11.455], [2.002, 5.949, 14.574], [5.148, 2.332, 8.665], [7.341, 6.294, 5.714], [0.371, 0.977, 8.529], [4.131, 2.682, 11.473], [2.246, 0.083, 10.246], [2.702, 7.331, 5.39], [9.688, 4.899, 7.375], [8.979, 2.593, 8.349], [5.714, 4.137, 5.297], [2.137, 6.417, 11.072], [3.643, 4.135, 11.876], [8.291, 5.033, 9.49], [9.943, 1.676, 7.397], [3.049, 6.762, 13.611], [5.21, 1.019, 7.678], [4.649, 10.325, 11.645], [9.633, 1.005, 23.835], [2.383, 9.519, 12.616], [1.658, 7.182, 15.623], [0.884, 3.399, 21.819], [2.636, 4.816, 22.301], [0.884, 2.153, 23.407], [7.89, 7.398, 23.41], [6.431, 5.91, 18.61], [6.136, 4.817, 22.3], [7.98, 1.068, 19.76], [9.388, 0.459, 16.242], [9.702, 4.236, 18.337], [3.32, 3.952, 17.826], [4.191, 8.0, 19.8], [5.052, 2.215, 19.386], [7.895, 8.647, 21.828], [5.509, 5.525, 13.283], [0.885, 5.926, 22.02], [9.636, 10.062, 22.313], [0.887, 8.648, 21.827], [3.137, 2.669, 16.255], [4.735, 3.168, 15.183], [9.64, 8.694, 23.79], [2.635, 8.696, 23.783], [7.885, 2.151, 23.405], [2.633, 3.448, 23.776], [0.845, 5.167, 13.846], [5.476, 8.544, 16.264], [9.634, 3.447, 23.781], [4.384, 0.678, 22.016], [9.706, 7.656, 19.541], [0.882, 5.466, 18.118], [6.295, 10.317, 20.117], [2.522, 4.952, 20.271], [4.24, 3.977, 19.734], [2.781, 5.957, 17.5], [4.387, 5.93, 22.012], [6.506, 7.171, 15.09], [6.133, 3.447, 23.771], [4.377, 6.042, 18.829], [2.633, 10.064, 22.309], [5.062, 5.195, 15.183], [2.64, 6.253, 23.829], [1.31, 2.412, 15.561], [7.887, 0.674, 22.021], [6.907, 9.888, 15.86], [9.944, 4.93, 20.193], [7.978, 10.108, 18.18], [2.635, 1.008, 23.832], [8.844, 2.51, 18.783], [0.883, 0.676, 22.022], [4.382, 3.404, 21.817], [6.135, 10.065, 22.309], [6.213, 7.467, 20.012], [6.137, 6.254, 23.828], [9.512, 4.728, 16.303], [7.891, 3.398, 21.819], [7.888, 5.927, 22.017], [7.962, 8.555, 19.594], [4.398, 0.423, 18.964], [4.384, 2.154, 23.401], [4.388, 7.4, 23.407], [9.636, 6.252, 23.833], [9.637, 4.814, 22.305], [6.999, 7.655, 17.653], [0.887, 7.399, 23.411], [6.444, 5.104, 16.66], [6.138, 8.696, 23.781], [3.145, 9.897, 20.09], [4.386, 8.652, 21.825], [6.133, 1.007, 23.829], [0.748, 6.478, 19.93], [3.975, 6.07, 11.738], [6.096, 4.644, 20.14], [4.286, 6.802, 16.352], [5.17, 1.013, 14.178], [1.534, 10.08, 15.551], [8.183, 6.448, 16.214], [9.741, 4.207, 14.389], [4.743, 9.034, 18.163], [9.283, 10.228, 20.24], [9.109, 8.299, 16.362], [0.166, 0.915, 14.821], [8.377, 5.65, 18.288], [2.474, 8.784, 14.411], [2.853, 4.905, 15.533], [3.585, 1.082, 17.308], [8.394, 5.705, 14.249], [4.286, 9.369, 14.932], [7.035, 6.996, 13.133], [2.33, 7.466, 18.962], [0.756, 8.908, 17.414], [9.534, 2.365, 13.937]]}, "run_times": ["melt and quench of 2 cells with the learned potential PET-MAD, 64 runs (165 atoms): 2,189 to 5,012 s each on 4 vCPUs (AMD EPYC, Intel Xeon).", "r²SCAN relaxation, 127 runs (165 atoms): 136 to 1,533 s each on 16 vCPUs (AMD EPYC, Intel Xeon).", "HSE06 single point, 4 runs (165 atoms): 758 to 1,166 s each on 16 vCPUs (Intel Xeon)."]}